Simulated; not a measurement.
{"formula": "Mg5MnO6", "space_group": "C2/m", "property": "magnetocrystalline anisotropy and orbital moments", "method": {"name": "r²SCAN with spin–orbit coupling, in the projected form, by second variation", "program": "dft", "known_error": "On insulators with first-row d³ or high-spin d⁵ ions in our tests, it missed the measured anisotropy by up to 0.35 meV per magnetic atom. On eight of those in the DFT code, second variation missed by up to 0.13 meV, which was half of that crystal's measured value, and gave the wrong sign for one with a tiny anisotropy. r²SCAN has no unique form for spins that can tilt. On 60 random magnets with small cells, in the DFT code but with older PAW data and coarser k-meshes, the spin–orbit part in its multicollinear form, which we trust less, differed from the projected form's by a median of 21%, and had the other sign for 6. In the projected form, second variation came within 10% of self-consistent runs for 56 of the 58 of those that had both."}, "notes": ["The anisotropy is for 0 K, and includes the dipolar energy. We haven't tested the orbital moments against measurements.", "An element's sites are numbered as they come in the structure.", "The remaining notes are on the crystal's structure and ground state.", "In our tests on oxides of divalent Mn or Ni, the gap in r²SCAN with a U was mostly too narrow, by up to 1.8 eV.", "r²SCAN+U can choose the wrong magnetic order, or give one to a crystal that really has none."], "caution": "Some of these results are doubtful; see the notes after them.", "structure": {"cell": {"a": 5.209, "b": 9.019, "c": 5.207, "beta": 109.53}, "sites": [["Mg", "2a", 0, 0, 0], ["Mg", "4g", 0, 0.3334, 0], ["Mg", "4h", 0, 0.167, 0.5], ["Mn", "2d", 0, 0.5, 0.5], ["O", "4i", 0.2433, 0, 0.7576], ["O", "8j", 0.244, 0.1712, 0.2464]], "relaxed_in": "r²SCAN+U (U = 1.7 eV on Mn)", "starting_structure": "a calculated one from the Alexandria database"}, "values": {"anisotropy_constant_MJ_per_m3": 0.0033, "anisotropy_energy_meV_per_magnetic_atom": 0.0024, "easy_axis": "b", "hard_axis": "[0.31 0 1]", "direction_is_clear_of_the_known_error": false, "orbital_moments_μB": {"spins along b": {"Mn": 0.003}, "spins along [1 0 0.03]": {"Mn": 0.003}}}, "ground_state": {"method": "r²SCAN+U", "program": "dft", "energy_above_hull_meV_per_atom": 16, "magnetic_order": "antiferromagnetic"}, "notes_on_the_results": {"notes": ["In the calculated order, spins are opposed in 1/4 of the Mn–Mn pairs at 5.21 Å and in all at 6.01 Å. The real crystal's pattern can be another.", "Spin–orbit coupling is added to the collinear state by second variation. In r²SCAN the spin moments within atomic spheres are Mn ±4.18, O1 ±0.05, O2 ±0.05 μB. This calculation leaves out the U, so its moments and gap differ from the ground state's. Without spin–orbit coupling, and on a rough k-mesh, the gap is about 2.9 eV.", "The easiest direction comes out as b. Spins along [1 0 0.03] cost 0.0024 meV per magnetic atom more, and along [0.31 0 1], the hardest, 0.0791. The barrier between the first two is K = 0.0033 MJ/m³. K is less than semilocal functionals usually miss by in an insulator, so which direction is easier isn't settled.", "In meV per magnetic atom, the energy along [1 0 0.03] less that along b is made of +0.0010 from spin–orbit coupling in second variation and +0.0014 from the dipolar fields between the atoms (without a sample's shape). Half the change in each element's spin–orbit energy is Mg +0.0000, Mn +0.0017, O −0.0005. That splits what two elements cause together equally between them, and would add up to the first part if second order were exact.", "Orbital moments are means over a site's atoms, projected on orthogonalised (Löwdin) atomic orbitals, in second variation, and positive where parallel to the atom's spin.", "The dipolar part is summed over the spin density of the run without spin–orbit coupling. It leaves out each atom's field on itself, taking an atom to be all the points that lie nearest to it. With touching spheres as the atoms, it would be +0.0007 meV per magnetic atom, in place of +0.0014.", "In its projected form, r²SCAN sees the spin density only along the direction that is being tested, so a tilt of the spins away from that direction has no exchange field.", "The finest k-mesh has 360 points, with a smearing of 0.05 eV. The directions are compared by their free energies at that smearing. The PAW data and the cutoff, of 594 eV, are the defaults of the DFT code."]}, "run_times": {"this_property": ["r²SCAN single point (24 atoms, 45 k-points, spin-polarised): 20 s on 4 vCPUs (Intel Xeon).", "NumPy and SciPy, dipolar sum over the spin density: 16 s on 4 vCPUs (Intel Xeon).", "r²SCAN single point with force-theorem magnetic anisotropy, continued from the converged state (24 atoms, 45 k-points, 360-point k-mesh for the non-self-consistent bands, spin-polarised): 5.3 min on 4 vCPUs (Intel Xeon).", "Together these used 23 vCPU-minutes."]}}